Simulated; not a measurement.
{"formula": "TlSnVI6", "space_group": "P312", "property": "refractive index and optical absorption", "method": {"name": "r²SCAN+U+rVV10 by independent particles, moved to HSE06's gap, without excitons, local fields, phonons or spin–orbit coupling", "program": "dft", "known_error": "We have no test on magnets, and in our tests on 54 other crystals with direct gaps over 1.2 eV, it missed the refractive index measured below the gap by 3% on average."}, "notes": ["In a magnet one shift for all transitions is crude, and those within an ion's own shell, which colour many such crystals, are missing. If p, d or f levels of Tl and I form a band edge, spin–orbit coupling mixes them, which can brighten a weak or forbidden transition, though not one that parity forbids.", "HSE06 can hold up moments and open a false gap in a compound that is really a metal, as many with one d electron or a mixed valence are.", "The onsets share the error of HSE06's gap. In our tests on 44 magnetic insulators of 3d metals, HSE06 missed the measured gap, mostly an edge of absorption, by 0.7 eV on average, and was usually too wide.", "The remaining notes are on the crystal's structure and ground state.", "In our tests on five chlorides and bromides, the gap in r²SCAN with a U was up to 1.5 eV too narrow.", "r²SCAN+U+rVV10 can choose the wrong magnetic order, or give one to a crystal that really has none."], "caution": "Some of these results are doubtful; see the notes after them.", "values": {"refractive_index_at_long_wavelengths": 2.66, "electronic_permittivity": 7.07, "refractive_index_at_589_nm": 2.43, "refractive_index_at_589_nm_by_polarisation": {"across c": 2.43, "along c": 2.42}, "birefringence_at_long_wavelengths": 0.165, "birefringence_at_589_nm": 0.015, "abbe_number": null, "onset_of_direct_absorption_at_1_per_μm_eV": 0.79, "onset_above_band_gap_eV": 0.19, "onset_of_direct_absorption_at_10_per_μm_eV": 0.8, "direct_absorption_at_589_nm_per_μm": 2.9, "efficiency_of_an_ideal_solar_cell_0.5_μm_thick_by_direct_absorption_percent": 14.8}, "structure": {"cell": {"a": 7.551, "c": 7.332}, "sites": [["Tl", "1a", 0, 0, 0], ["Sn", "1d", "1/3", "2/3", 0.5], ["V", "1f", "2/3", "1/3", 0.5], ["I", "6l", 0.3743, 0.0186, 0.728]], "relaxed_in": "r²SCAN+U+rVV10 (U = 1 eV on V)", "starting_structure": "a calculated one from the Alexandria database"}, "ground_state": {"method": "r²SCAN+U+rVV10", "program": "dft", "energy_above_hull_meV_per_atom": 50, "magnetic_order": "antiferromagnetic"}, "notes_on_the_results": {"notes": ["Every transition is moved up by 0.29 eV, which makes the least direct gap 0.79 eV, as in HSE06. The band gap in HSE06 is 0.60 eV, and without phonons nothing is absorbed between the two.", "The transition across r²SCAN+U+rVV10's least direct gap is weak: its Kane energy 2|p|²/m is 0.14 eV, as a mean over polarisations (0.00 across c and 0.41 along c). The first transition at that point whose mean Kane energy is 1 eV or more lies 2.69 eV higher. But absorption is strong just above that gap, so the transition across the least direct gap doesn't describe the edge.", "Up to 8 eV, the mean ε₂, smoothed by 0.1 eV, has 5 peaks, of which the lowest in energy and the most prominent are 3.7 at 1.1 eV, 1.9 at 2.5 eV, 8.7 at 5.1 eV and 4.0 at 7.5 eV.", "Light of 589 nm lies above the direct gap, so the index there is the real part of a complex one, which we haven't tested and which can change fast with the wavelength. The mean index doesn't rise from 656 nm to 486, where it is 2.43 and 2.41, so it has no Abbe number.", "Sunlight (AM1.5G) offers 62.4 mA/cm² above the band gap of 0.60 eV, of which a film 500 nm thick on a mirror, with no reflection at its front, absorbs 49.9 by direct transitions. With only the radiative loss of a perfect absorber with that gap, a film's efficiency would be 14.8%.", "Where absorption is strong near so narrow a direct gap, a small error in that gap changes the index greatly, even at long wavelengths. So the index, the permittivity and any birefringence may be far off.", "The remaining notes are on the crystal's structure and ground state.", "The ground state's band edges weren't searched for again with spin–orbit coupling, so its gap with that may be too wide."]}, "run_times": {"this_property": ["HSE06 single point with band energies, 2 runs (18 atoms, 12 k-points, bands at 5 k-points, spin-polarised): 3.0 to 3.1 min each on 32 vCPUs (Intel Xeon).", "PBEsol+U single point, 2 runs (18 atoms, 4 k-points, spin-polarised): 12 s each on 4 vCPUs (Intel Xeon).", "PBEsol+U search for the lowest filling of the orbitals (18 atoms, 4 k-points, spin-polarised, light settings): 14 s on 4 vCPUs (Intel Xeon).", "r²SCAN+U+rVV10 single point with independent-particle optics (18 atoms, 196 k-points, 273 bands, k·p interpolation between the k-points, spin-polarised): 8.9 min on 16 vCPUs (Intel Xeon).", "r²SCAN+U+rVV10 single point with independent-particle optics (18 atoms, 196 k-points, 1 k-point for the optics, 35 empty bands, spin-polarised): 3.3 min on 16 vCPUs (Intel Xeon).", "Together these used 6.6 vCPU-hours."]}}